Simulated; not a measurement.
{"formula": "KNa3MoO5", "space_group": "C2/m", "property": "relaxed structure and formation energy", "method": {"name": "r²SCAN", "program": "dft", "known_error": "On oxides and halides in our tests, it missed measured formation enthalpies by 0.07 eV per atom and volumes by 1% on average. Its competing phases and elements may have used any of our builds. Put on one zero, their energies agreed within 0.13 meV per atom in nine of ten, but about one magnetic run in fifty ended in another state."}, "notes": ["A learned potential took the relaxation's first steps, and DFT finished it. No distortion of lower symmetry was looked for, except any that an order of spins or orbitals brings, so the crystal may be unstable against one.", "The hull is built from a list of measured and predicted phases of these elements, in the same method. Most of those were relaxed by a learned potential and then loosely by DFT, which in a few left the potential's cell as it was.", "In our tests the cohesive energies of 22 transition metals missed by 0.4 eV per atom on average, and a compound carries its elements' errors in proportion.", "A label such as Na1 counts that element's sites, in the structure's order.", "The formation energy is relative to bcc K, bcc Na, bcc Mo and O₂ molecules.", "Our list of phases has no other structure of this formula, so none was compared.", "In a wide-gap oxide of Ti, V, Nb, Ta, Mo or W, the gap in r²SCAN is typically 0 to 15% below the measured edge of absorption, by our tests."], "values": {"formation_energy_eV_per_atom": -2.069, "energy_above_hull_meV_per_atom": 0, "cohesive_energy_eV_per_atom": 4.46, "band_gap_eV": 3.43, "gap_is_direct": true, "least_direct_gap_eV": 3.43, "density_g_per_cm3": 3.25, "volume_Å3_per_atom": 14.53, "magnetic_order": "none", "dimensions_of_bonding": 3, "is_polar": false, "nearest_neighbours_Å": {"Mo–O": 1.81, "Na–O": 2.25, "K–O": 2.83}, "neighbours": {"K": "8 O at 2.83 to 2.94 Å [distorted KO₈ cube]", "Na1": "5 O at 2.29 to 2.61 Å [NaO₅ trigonal bipyramid]", "Na2": "5 O at 2.25 to 2.36 Å [distorted NaO₅ trigonal bipyramid]", "Mo": "5 O at 1.81 to 1.91 Å [MoO₅ trigonal bipyramid]", "O1": "1 Mo at 1.90 Å, 3 Na (2 at 2.25 and 1 at 2.61 Å) and 2 K at 2.83 Å", "O2": "1 Mo at 1.81 Å, 1 Na at 2.29 Å and 4 K (2 at 2.90 and 2 at 2.94 Å)", "O3": "1 Mo at 1.91 Å, 3 Na (2 at 2.27 and 1 at 2.53 Å) and 2 K at 2.89 Å", "O4": "1 Mo at 1.85 Å and 4 Na (2 at 2.28, 1 at 2.33 and 1 at 2.36 Å)"}, "shortest_distances_of_other_pairs_Å": {"Na–Na": 2.97, "Na–Mo": 3.17, "K–Na": 3.39, "K–Mo": 3.59, "K–K": 3.71}, "lowest_mixture_of_other_formulas": [{"formula": "Na4MoO5", "space_group": "P-1", "share_of_atoms": 0.75, "formation_energy_eV_per_atom": -2.061}, {"formula": "K4MoO5", "space_group": "P-1", "share_of_atoms": 0.25, "formation_energy_eV_per_atom": -2.034, "structure_is_from": "the Materials Project"}], "energy_above_that_mixture_meV_per_atom": -15}, "structure": {"cell": {"a": 8.934, "b": 7.439, "c": 9.015, "beta": 104.07}, "sites": [["K", "4g", 0, 0.2493, 0], ["Na", "4i", 0.3099, 0, 0.2275], ["Na", "8j", 0.097, 0.2455, 0.3875], ["Mo", "4i", 0.1913, 0, 0.7595], ["O", "4i", 0.0222, 0, 0.242], ["O", "4i", 0.2451, 0, 0.9659], ["O", "4i", 0.4023, 0, 0.7507], ["O", "8j", 0.1644, 0.2178, 0.6562]], "relaxed_in": "r²SCAN", "before_relaxation": {"source": "a calculated one from the Open Quantum Materials Database", "space_group": "C2/m", "cell": {"a": 8.929, "b": 7.389, "c": 9.004, "beta": 104.08}, "sites": [["K", "4g", 0, 0.2494, 0], ["Na", "4i", 0.3099, 0, 0.2281], ["Na", "8j", 0.0974, 0.2455, 0.3886], ["Mo", "4i", 0.1913, 0, 0.7592], ["O", "4i", 0.0243, 0, 0.2399], ["O", "4i", 0.2465, 0, 0.9682], ["O", "4i", 0.4052, 0, 0.7514], ["O", "8j", 0.1636, 0.2202, 0.6534]]}}, "notes_on_the_results": {"notes": ["Through its 5 O, Na1 shares edges with 4 Na, and corners with 2 Na (Na–O–Na 111°) and 5 Mo. Through its 5 O, Na2 shares edges with 4 Na and 2 Mo, and corners with 5 Na (Na–O–Na 108 to 157°) and 1 Mo. Through its 5 O, Mo shares edges with 4 Na, and corners with 7 Na. That count leaves out K.", "The relaxed crystal is itself among the listed phases, one from OQMD.", "No moments survive from a start with parallel spins.", "The band gap is direct, at the zone-boundary point k = (0, 0, 0.5). Here k is in the reciprocal axes of the conventional cell."]}, "run_times": {"relaxation_and_ground_state": ["The learned potential PET-MAD, first guess at the structure, which DFT may not use (20 atoms): 15 s on 4 vCPUs (AMD EPYC).", "r²SCAN single point (20 atoms, 30 k-points, spin-polarised): 28 s on 4 vCPUs (Intel Xeon).", "r²SCAN single point (20 atoms, 147 k-points): 10 s on 16 vCPUs (Intel Xeon).", "r²SCAN relaxation (20 atoms, 30 k-points, 5 steps): 12 s on 16 vCPUs (Intel Xeon).", "r²SCAN single point with band energies, 2 runs (20 atoms, 30 k-points): 9 s (bands at 37 k-points) and 10 s (bands at 76 k-points) on 16 vCPUs (Intel Xeon).", "Together these used 14 vCPU-minutes."]}}